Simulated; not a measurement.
{"title": "Selective deposition: binding and first reactions of Hf(NEtMe)₄ [tetrakis(ethylmethylamido)hafnium] on a disordered RuO₂ layer on Ru(0001), with 3.8 OH per nm² (a model of ruthenium's native oxide)", "notation": "A star marks what is bound to the surface. NEtMe is ethylmethylamido.", "series": [{"series": "Selective deposition: Hf(NEtMe)₄ [tetrakis(ethylmethylamido)hafnium] on each surface", "what_changes": "the surface"}, {"series": "Selective deposition: each precursor on a disordered RuO₂ layer on Ru(0001), with 3.8 OH per nm² (a model of ruthenium's native oxide)", "what_changes": "the precursor"}], "method": {"slab": "The slab has 3 atomic layers of the metal, of which the lowest is held at the bulk's places, under 16 formula units of RuO₂ that a learned potential cooled from 1400 K. r²SCAN+rVV10 chose the places of three split water molecules, and then relaxed shaken forms and the potential's annealed ones, until 60 further shakes gained under 0.02 eV. For this record DFT relaxed all but the 25 held atoms of the slab's 132 (Ru₉₁H₆O₃₅), in a periodic cell of 13.49 by 13.49 Å at 120° (1.57 nm²) that is 32.5 Å high.", "dft": "Plane-wave PAW DFT, with a cutoff of 540 eV (around which the plane waves fade out), the single k-point (0.25, 0.25), Gaussian smearing of 0.2 eV and a dipole correction. Each gas is one molecule in a box, at the same cutoff. Structures were converged on r²SCAN+rVV10's own forces, to 0.03 eV/Å unless a doubt says otherwise, by our optimiser, in which a learned potential only chooses the next point. Each energy is then a single point with a search for lower electronic states, magnetic ones included. The values in optB88-vdW, rev-vdW-DF2 and RPBE are such single points on r²SCAN+rVV10's structures, and not those methods' own minima or saddles. RPBE has no dispersion term, so can put a state that dispersion binds, as it does a large adsorbed molecule, far too high.", "search_for_poses": "Poses of the whole molecule were proposed by the learned potential PET-MAD-S 1.6.0, the learned potential PET-OMat-S 1.0.0 and another learned potential, from 320 starts and by brief heating. DFT relaxed 7 of the lowest. The bound state is the lowest that stayed whole, of those and of the reactions' own starts, and a lower one may exist.", "search_for_reactions": "The sorts of reaction were chosen by rule, from the molecule's groups and the face's sites. Each was searched with the potential PET-MAD (PET-MAD-S 1.6, learned from r²SCAN without spin), with D3(BJ) added, from many docked starts at a few sites of each kind and from the lowest poses, by climbing from half-made bonds and by driving them. DFT followed the likeliest paths of the likeliest sorts, going by their tops and by how firmly their products are held. A product is its own path's, and a lower one may lie at another site. A saddle has a negative curvature in DFT, and was followed down on both sides. No barrier was searched for between the gas, the bound state and a path's own start. A lower path, or another reaction altogether, may exist.", "warnings": "The optimiser's points go through the program's interface for dynamics, which can warn of a trajectory's energy whenever the search jumps to an unrelated structure. A real change of electronic state at a given structure shows against its single point, and is then listed as a doubt.", "states": "All of these are r²SCAN+rVV10's, unless a key names another method. An atom's number is its place in the cell, and a bonded neighbour is any atom within about 1.3 times the sum of the covalent radii, which at a saddle can be a mere contact. Energies count from the surface before the step, with any arriving gas far away. An imaginary wavenumber is from DFT's curvature along a direction that the optimiser's model gave, so its size is a lower limit. Atoms' moments are Hirshfeld's. Where a molecule has no bound empty level, its LUMO is a state of its box. A d band's centre is taken from 10 eV below the Fermi level to 5 eV above. The dipole is the whole cell's, and is positive where its positive end is on top. Lists of vibrations hold the other atoms still, and so can give a smaller imaginary one. Positions are those of the molecule and the atoms that hold it, with the vacuum along +z."}, "known_errors": ["This method's transition states missed our check against measurements: r²SCAN+rVV10 put 18 of 19, mostly of small molecules on silicon and metals, lower against the gas than experiments do, and was off by 0.38 eV on average (76% of their mean size, or 3.7 decades in a rate at 250 °C), and rev-vdW-DF2 by 0.30 eV (59%). A second check judged r²SCAN+rVV10's mean errors by pass marks that we fixed beforehand. Its measurements are mostly of small molecules, and its desorptions mostly of weakly bound ones, near 200 K. The 55 free-energy barriers to desorption from metals were 22% off, mostly too high, which passes, but is no better than guessing one value for all (rev-vdW-DF2 was 30% off, mostly too low, and misses). Without Au and Ag r²SCAN+rVV10's error is 32%, which would miss. The 31 on bare oxides and graphite were 18% off, which passes (rev-vdW-DF2 was 29% off, and misses). The 20 prefactors of desorption were 1.5 decades off, mostly too high, which only just passes, but is no better than guessing one value for all. The 16 free-energy barriers to a first reaction on metals were 26% off, mostly too low, which misses (rev-vdW-DF2 was 26% off, mostly too low, and misses). The 14 free-energy barriers to a layer's decomposition on metals were 51% off, mostly too high, which misses, and is no better than guessing one value for all (rev-vdW-DF2 was 50% off, and misses). The worst was four times too high, in a perfect layer that left its fragments no free site, and 3 more layers gave no value. The 10 chances that a precursor reacts at a collision were 4.2 decades off, too high in 8, which misses, and is no better than guessing one value for all (rev-vdW-DF2 was 4.0 decades off, too high in 8, and misses). About half of those references are our estimates from the dose that saturates a face, whereas the calculation is for its best site. The 12 chances that H₂ or CH₄ reacts at a collision with a metal were 1.6 decades off, too high in 12, which passes (rev-vdW-DF2 was 1.0 decades off, too high in 10, and passes). The 43 full layers' densities were 27% off, which misses. On metals the outcome was right for 42 of 43 molecules that react on heating, and 18 of 27 that leave whole, which misses. Another 5 of its slowest cases hadn't ended. No rate was checked for a precursor of Mo, Ru or Hf, on a native oxide, or for any precursor on a layer.", "In r²SCAN+rVV10, 39 bound states moved by 0.02 eV on average (1% of the binding), and by 0.2 eV at most. The tops of 34 fastest reactions moved by 0.11 eV (11% of the barrier): four were lower by 0.1 to 0.5 eV, and three were higher, the worst by 0.8 and 1.2 eV. Once a slower reaction's top fell by 0.5 eV, which made it the fastest. Both searches share their potentials and their rules for sites, so they can miss the same path.", "Outside the rates, energies are electronic ones, extrapolated to no smearing, with no zero-point, thermal or entropy terms and no spin–orbit coupling. They hold for this slab and coverage, and the slab's size wasn't varied for this case.", "The face is one ideal slab, without steps, defects or impurities other than any that its description names, and it carries one such molecule in each cell.", "These are calculated steps on ideal slabs, and no forecast of whether or where a film grows, even where the methods agree. A rule that we built on such steps called 22 of 50 published cases of selective deposition rightly (44%), where always saying “no selectivity” gets 25."], "doubts": ["Some of these results are doubtful; see the notes after them."], "binding": {"value": {"quantity": "adsorption energy, which is negative where it binds. With its sign turned it's the barrier to desorption, if none lies in the way of adsorption", "eV": {"r²SCAN+rVV10": -3.04, "optB88-vdW": -2.51, "rev-vdW-DF2": -2.01, "RPBE": 0.82}, "agreement": "The slab's 3 methods with dispersion agree on the sign, and span 1.03 eV, or 34% of r²SCAN+rVV10's value. RPBE, without dispersion, has the opposite sign to r²SCAN+rVV10."}, "relaxed_poses_above_the_lowest_in_r²SCAN+rVV10_eV": "0.00 (it reacted), 0.70, 0.86, 0.95, 1.98, 2.05, 2.66. These are the relaxations' own energies, before any search for a lower magnetic state.", "held_by": "2 bonds between its Hf and the face's O and 1 bond between its N and the face's Ru", "shortest_distances_Å": {"its Hf to the face's O": 2.17, "its N to the face's Ru": 2.02}, "its_most_stretched_bond": "Hf–N, by 18%", "states": {"the surface alone": {"bonded_neighbours_Å": {"Ru91": "O108 1.83, O111 1.87, O113 1.96, O117 1.97, O81 2.02", "O111": "Ru118 1.87, Ru91 1.87"}, "bader_charges_e": {"Ru91": 1.76, "O111": -0.8}, "moments_muB": {"cell": -3.83, "Ru91": -0.2, "O111": 0.0}, "work_function_eV": 5.54, "d_band_centres_from_the_fermi_level_eV": {"Ru91": -1.73}, "cell's_moment_by_method_muB": {"r²SCAN+rVV10": 3.8, "rev-vdW-DF2": 0.0, "optB88-vdW": 0.0, "RPBE": 0.4}, "dipole_e_Å": -0.24}, "the free molecule": {"bonded_neighbours_Å": {"Hf133": "N148 2.03, N136 2.04, N172 2.05, N160 2.05", "N160": "C161 1.45, C159 1.45, Hf133 2.05"}, "bader_charges_e": {"Hf133": 2.41, "N160": -1.27}, "homo_lumo_gap_eV": {"r²SCAN+rVV10": 4.32}}, "the bound molecule": {"bonded_neighbours_Å": {"Ru91": "O108 1.92, O111 1.99, O113 2.00, O81 2.05, O117 2.35, N160 2.02", "O111": "Ru118 1.95, Ru91 1.99, Hf133 2.17", "Hf133": "N172 2.06, N148 2.07, N136 2.14, N160 2.43, O111 2.17, O81 2.23", "N160": "C161 1.47, C159 1.48, Ru91 2.02, Hf133 2.43"}, "bader_charges_e": {"Ru91": 1.68, "O111": -1.08, "Hf133": 2.54, "N160": -1.08, "sum over the atoms from the gas": 0.94}, "moments_muB": {"cell": -9.15, "Ru91": -1.27, "O111": -0.19, "Hf133": -0.02, "N160": -0.07}, "work_function_eV": 4.55, "dipole_e_Å": 0.62}}, "vibrations": {"method": "r²SCAN+rVV10, harmonic, with imaginary wavenumbers written as negative", "moving_atoms": "C12H33HfN4O3", "zero_point_energy_less_the_reactants_eV": 0.05, "wavenumbers_per_cm": [3295, 3151, 3140, 3127, 3105, 3104, 3102, 3100, 3099, 3098, 3098, 3083, 3065, 3057, 3056, 3051, 3044, 3041, 3037, 3033, 3024, 3023, 3021, 2995, 2987, 2985, 2983, 2945, 2937, 2925, 2920, 2891, 2019, 1505, 1504, 1499, 1499, 1496, 1490, 1486, 1483, 1481, 1479, 1478, 1476, 1475, 1470, 1464, 1463, 1461, 1457, 1453, 1436, 1433, 1426, 1397, 1386, 1385, 1383, 1378, 1374, 1371, 1369, 1353, 1340, 1330, 1326, 1310, 1293, 1227, 1220, 1217, 1202, 1164, 1159, 1157, 1154, 1135, 1118, 1117, 1112, 1093, 1089, 1088, 1081, 1060, 1058, 1057, 1054, 1003, 989, 987, 984, 982, 892, 879, 873, 856, 815, 814, 799, 794, 793, 606, 566, 557, 549, 548, 542, 496, 495, 490, 469, 460, 448, 424, 422, 394, 357, 345, 329, 318, 316, 305, 303, 287, 278, 273, 265, 262, 256, 252, 237, 236, 222, 210, 197, 192, 187, 168, 163, 155, 146, 139, 130, 127, 117, 109, 101, 97, 87, 82, 73, 69, 63, 48, 41, 37, 29]}, "positions_Å": "Ru76 8.39 -2.34 12.68; O81 8.06 1.15 14.94; Ru91 9.31 2.57 14.17; O108 7.97 3.89 13.79; O111 10.61 1.15 14.63; O113 10.94 3.60 13.65; O117 8.97 2.17 11.88; Ru118 12.19 2.06 13.93; Hf133 9.59 0.58 16.46; C134 11.76 -3.00 17.36; C135 11.73 -1.95 16.25; N136 10.41 -1.36 16.08; C137 9.50 -2.18 15.41; H138 11.56 -2.53 18.32; H139 11.02 -3.78 17.19; H140 12.74 -3.47 17.40; H141 12.05 -2.43 15.30; H142 12.45 -1.17 16.49; H143 9.61 -2.06 14.23; H144 9.66 -3.25 15.54; H145 8.46 -1.91 15.61; C146 11.11 0.42 20.47; C147 10.46 1.31 19.40; N148 10.85 0.98 18.04; C149 12.27 1.19 17.81; H150 12.19 0.55 20.51; H151 10.90 -0.63 20.28; H152 10.71 0.67 21.46; H153 9.38 1.23 19.48; H154 10.73 2.36 19.63; H155 12.60 2.18 18.15; H156 12.52 1.11 16.75; H157 12.89 0.44 18.33; C158 10.42 5.25 16.64; C159 10.53 3.74 16.68; N160 9.38 2.98 16.15; C161 8.11 3.48 16.69; H162 10.17 5.62 15.65; H163 11.38 5.68 16.91; H164 9.68 5.62 17.34; H165 11.42 3.41 16.14; H166 10.65 3.41 17.72; H167 8.18 3.51 17.78; H168 7.29 2.82 16.40; H169 7.88 4.49 16.32; C170 5.74 -1.13 16.89; C171 6.51 0.12 17.31; N172 7.94 -0.08 17.49; C173 8.22 -1.06 18.54; H174 4.70 -0.87 16.68; H175 5.74 -1.90 17.66; H176 6.15 -1.56 15.98; H177 6.08 0.50 18.25; H178 6.37 0.89 16.55; H179 7.89 -2.07 18.26; H180 7.72 -0.79 19.48; H181 9.29 -1.12 18.73"}, "notes_on_the_binding": ["In optB88-vdW the atoms' moments differ much from r²SCAN+rVV10's in the surface alone and the bound molecule.", "In rev-vdW-DF2 the atoms' moments differ much from r²SCAN+rVV10's in the surface alone and the bound molecule.", "In RPBE the atoms' moments differ much from r²SCAN+rVV10's in the surface alone and the bound molecule."], "reactions": [{"sort": "exchange of its NEtMe with the face's O–H", "equation": "O–H* + Hf(NEtMe)₄ → O–Hf(NEtMe)₃* + HNEtMe", "reacting_bonds": {"where_the_path's_search_began": "at an O atom bonded to two Ru, with the proton of a neighbour, an OH bonded to two Ru", "bonds_to_form": ["H131–N136", "Hf133–O111"], "bonds_to_break": ["O130–H131"], "bonds_free_to_break_or_stay": ["Hf133–N136"]}, "outcome": "One saddle was found on the path. The product has a lower form, which a learned potential found and DFT relaxed, and the way to it wasn't calculated.", "doubts": ["Some of these results are doubtful; see the notes after them."], "values": [{"quantity": "barrier, from the bound molecule to the highest saddle", "eV": {"optB88-vdW": -0.11, "rev-vdW-DF2": -0.18, "RPBE": 0.22}}, {"quantity": "energy of the highest saddle, from the reactants apart", "eV": {"optB88-vdW": -2.62, "rev-vdW-DF2": -2.18, "RPBE": 1.05}}, {"quantity": "reaction energy with all the products on the surface, from the reactants apart", "eV": {"r²SCAN+rVV10": -3.26, "optB88-vdW": -3.2, "rev-vdW-DF2": -2.69, "RPBE": 0.22}, "agreement": "The slab's 3 methods with dispersion agree on the sign, and span 0.57 eV, or 17% of r²SCAN+rVV10's value. RPBE, without dispersion, has the opposite sign to r²SCAN+rVV10."}, {"quantity": "reaction energy with the by-product in the gas, from the reactants apart", "eV": {"r²SCAN+rVV10": -1.68, "optB88-vdW": -1.71, "rev-vdW-DF2": -1.36, "RPBE": 0.13}, "agreement": "The slab's 3 methods with dispersion agree on the sign, and span 0.35 eV, or 21% of r²SCAN+rVV10's value. RPBE, without dispersion, has the opposite sign to r²SCAN+rVV10."}, {"quantity": "the same, with the product in its settled form", "eV": {"r²SCAN+rVV10": -2.19, "optB88-vdW": -2.09, "rev-vdW-DF2": -1.69, "RPBE": 0.25}, "agreement": "The slab's 3 methods with dispersion agree on the sign, and span 0.50 eV, or 23% of r²SCAN+rVV10's value. RPBE, without dispersion, has the opposite sign to r²SCAN+rVV10."}, {"quantity": "desorption energy of the by-product, which includes the surface's relaxation afterwards, with no barrier searched for", "eV": {"r²SCAN+rVV10": 1.58, "optB88-vdW": 1.49, "rev-vdW-DF2": 1.33, "RPBE": -0.09}, "agreement": "The slab's 3 methods with dispersion agree on the sign, and span 0.25 eV, or 16% of r²SCAN+rVV10's value. RPBE, without dispersion, has the opposite sign to r²SCAN+rVV10."}], "notes": ["In the potential, 1 of the 38 paths that were found reached the product with no saddle.", "In optB88-vdW the atoms' moments differ much from r²SCAN+rVV10's in the surface before the step, the path's start, the saddle, the path's end, the surface after the step and the settled product.", "In rev-vdW-DF2 the atoms' moments differ much from r²SCAN+rVV10's in the surface before the step, the path's start, the saddle, the path's end, the surface after the step and the settled product.", "In RPBE the atoms' moments differ much from r²SCAN+rVV10's in the surface before the step, the path's start, the saddle, the path's end, the surface after the step and the settled product."], "states": [{"state": "the path's start", "is": "a minimum", "energy_eV": -2.75, "lengths_Å": {"H131–N136": 1.81, "Hf133–O111": 2.2, "O130–H131": 1.0, "Hf133–N136": 2.13}, "bonded_neighbours_Å": {"O111": "Ru118 1.93, Ru91 1.97, Hf133 2.20", "O130": "H131 1.00, Ru118 2.02, Ru94 2.12", "H131": "O130 1.00", "Hf133": "N172 2.08, N148 2.09, N136 2.13, N160 2.32, O111 2.20, O81 2.26, C137 2.85", "N136": "C137 1.46, C135 1.46, Hf133 2.13"}, "bader_charges_e": {"O111": -1.05, "O130": -1.07, "H131": 0.59, "Hf133": 2.53, "N136": -1.22, "sum over the atoms from the gas": 0.85}, "moments_muB": {"cell": -1.92, "O111": 0.04, "O130": 0.05, "H131": 0.0, "Hf133": -0.01, "N136": 0.09}, "work_function_eV": 4.4, "dipole_e_Å": 0.75, "other_bonds_since_the_reactants": "O81–Hf133 and Ru91–N160 formed, and O81–Ru121 parted"}, {"state": "the saddle", "is": "a saddle", "lengths_Å": {"H131–N136": 1.51, "Hf133–O111": 2.2, "O130–H131": 1.07, "Hf133–N136": 2.18}, "angles_deg": {"O130–H131–N136": 175, "Hf133–N136–H131": 106, "N136–Hf133–O111": 78}, "imaginary_wavenumber_per_cm": 216, "bonded_neighbours_Å": {"O111": "Ru118 1.92, Ru91 1.97, Hf133 2.20", "O130": "H131 1.07, Ru118 1.99, Ru94 2.09", "H131": "O130 1.07", "Hf133": "N172 2.06, N148 2.08, N136 2.18, N160 2.32, O111 2.20, O81 2.28, C137 2.85", "N136": "C137 1.47, C135 1.47, Hf133 2.18"}, "bader_charges_e": {"O111": -1.05, "O130": -1.03, "H131": 0.58, "Hf133": 2.53, "N136": -1.21}, "moments_muB": {"cell": -2.09, "O111": 0.04, "O130": 0.08, "H131": 0.0, "Hf133": 0.0, "N136": 0.03}, "work_function_eV": 4.5, "dipole_e_Å": 0.67, "other_bonds_since_the_reactants": "O81–Hf133 and Ru91–N160 formed, and O81–Ru121 parted"}, {"state": "the path's end", "is": "a minimum", "energy_eV": -3.26, "lengths_Å": {"H131–N136": 1.03, "Hf133–O111": 2.13, "O130–H131": 1.84, "Hf133–N136": 2.32}, "bonded_neighbours_Å": {"O111": "Ru118 1.95, Ru91 1.98, Hf133 2.13", "O130": "Ru118 1.90, Ru94 1.98", "H131": "N136 1.03", "Hf133": "N148 2.04, N172 2.05, N160 2.31, N136 2.32, O111 2.13, O81 2.35", "N136": "H131 1.03, C137 1.48, C135 1.48, Hf133 2.32"}, "bader_charges_e": {"O111": -1.08, "O130": -0.87, "H131": 0.44, "Hf133": 2.53, "N136": -1.15}, "moments_muB": {"cell": -5.28, "O111": -0.12, "O130": -0.13, "H131": 0.0, "Hf133": -0.01, "N136": 0.0}, "work_function_eV": 4.41, "dipole_e_Å": 0.75, "other_bonds_since_the_reactants": "O81–Hf133 and Ru91–N160 formed, and O81–Ru121 and Ru91–O117 parted"}, {"state": "the surface after the step", "is": "a minimum", "lengths_Å": {"Hf133–O111": 2.0}, "bonded_neighbours_Å": {"O111": "Ru118 2.00, Ru91 2.10, Hf133 2.00", "O130": "Ru118 1.87, Ru94 1.92", "Hf133": "O111 2.00, O81 2.26, N148 2.05, N172 2.06, N160 2.18"}, "bader_charges_e": {"O111": -1.12, "O130": -0.8, "Hf133": 2.5}, "moments_muB": {"cell": -4.21, "O111": -0.08, "O130": -0.09, "Hf133": -0.01}, "work_function_eV": 4.57, "cell's_moment_by_method_muB": {"r²SCAN+rVV10": 4.2, "rev-vdW-DF2": 0.1, "optB88-vdW": 0.8, "RPBE": 1.3}, "dipole_e_Å": 0.61, "other_bonds_since_the_reactants": "O81–Hf133 and Ru91–N160 formed, and O81–Ru121 parted"}, {"state": "the leaving gas", "is": "a molecule of C₃H₉N", "lengths_Å": {"H131–N136": 1.01}, "bonded_neighbours_Å": {"H131": "N136 1.01", "N136": "H131 1.01, C137 1.45, C135 1.45"}, "bader_charges_e": {"H131": 0.33, "N136": -1.03}, "homo_lumo_gap_eV": {"r²SCAN+rVV10": 5.15}}, {"state": "the settled product", "bonded_neighbours_Å": {"O111": "Ru91 2.00, Ru118 2.03, Hf133 2.10", "O130": "Ru118 1.87, Ru94 1.93", "Hf133": "N148 2.07, N172 2.15, N160 2.49, O122 2.08, O111 2.10, O81 2.12"}, "bader_charges_e": {"O111": -1.11, "O130": -0.8, "Hf133": 2.59}, "moments_muB": {"cell": 2.37, "O111": 0.12, "O130": 0.02, "Hf133": 0.0}, "work_function_eV": 4.36, "dipole_e_Å": 0.79}], "vibrations_at_its_top": {"method": "r²SCAN+rVV10, harmonic, with imaginary wavenumbers written as negative", "moving_atoms": "C12H34HfN4O3", "zero_point_energy_less_the_reactants_eV": 0.05, "wavenumbers_per_cm": [3413, 3149, 3126, 3118, 3115, 3107, 3103, 3101, 3097, 3093, 3088, 3074, 3069, 3064, 3064, 3061, 3030, 3026, 3015, 3014, 3013, 3013, 3001, 2983, 2977, 2973, 2952, 2938, 2934, 2925, 2913, 2890, 2851, 1700, 1506, 1502, 1500, 1498, 1497, 1494, 1494, 1487, 1486, 1484, 1481, 1479, 1478, 1472, 1471, 1469, 1464, 1460, 1456, 1443, 1440, 1432, 1429, 1426, 1390, 1389, 1385, 1379, 1377, 1374, 1371, 1364, 1344, 1329, 1324, 1321, 1313, 1225, 1220, 1214, 1210, 1198, 1171, 1160, 1153, 1135, 1121, 1120, 1117, 1110, 1092, 1091, 1090, 1083, 1060, 1057, 1057, 1049, 1006, 999, 989, 961, 950, 889, 874, 870, 860, 858, 812, 807, 793, 782, 641, 569, 550, 532, 528, 511, 508, 494, 486, 430, 423, 411, 393, 381, 364, 343, 330, 317, 302, 295, 290, 290, 282, 275, 268, 265, 255, 249, 237, 233, 225, 211, 198, 196, 192, 186, 179, 176, 168, 157, 137, 133, 118, 111, 102, 98, 91, 81, 79, 70, 59, 53, 43, 39, 23, -225]}, "positions_Å": {"the saddle": "O81 7.95 1.25 14.82; Ru91 9.10 2.73 14.16; Ru94 13.26 -0.31 12.38; O111 10.37 1.25 14.38; Ru118 12.08 2.00 13.91; O130 12.85 0.23 14.36; H131 12.09 -0.26 14.94; Hf133 9.54 0.51 16.28; C134 11.68 -2.85 17.45; C135 12.14 -1.69 16.58; N136 11.10 -0.95 15.86; C137 10.42 -1.82 14.90; H138 11.12 -2.51 18.32; H139 11.06 -3.55 16.89; H140 12.55 -3.40 17.81; H141 12.85 -2.10 15.83; H142 12.71 -0.98 17.18; H143 9.89 -1.19 14.17; H144 11.14 -2.42 14.32; H145 9.71 -2.51 15.36; C146 12.16 0.23 19.69; C147 11.56 1.10 18.58; N148 10.19 0.79 18.24; C149 9.29 0.96 19.36; H150 12.05 -0.83 19.45; H151 11.68 0.41 20.65; H152 13.22 0.45 19.80; H153 11.65 2.15 18.90; H154 12.18 0.99 17.69; H155 9.47 0.22 20.15; H156 8.25 0.85 19.04; H157 9.41 1.95 19.83; C158 11.76 3.53 16.36; C159 10.30 3.77 16.74; N160 9.30 2.82 16.22; C161 8.01 3.19 16.85; H162 11.95 2.47 16.10; H163 12.42 3.71 17.21; H164 12.08 4.18 15.55; H165 10.21 3.72 17.83; H166 10.01 4.78 16.44; H167 7.21 2.55 16.49; H168 7.75 4.23 16.62; H169 8.10 3.08 17.93; C170 5.62 -0.19 17.76; C171 6.48 -0.55 16.55; N172 7.91 -0.61 16.84; C173 8.22 -1.79 17.63; H174 4.57 -0.16 17.46; H175 5.89 0.79 18.15; H176 5.71 -0.92 18.56; H177 6.32 0.21 15.78; H178 6.15 -1.51 16.13; H179 7.92 -2.71 17.10; H180 7.71 -1.79 18.60; H181 9.29 -1.85 17.83"}, "notes_on_the_results": {"doubts": ["Another proposed path, which might be lower, came to nothing in DFT. The path has a hump, at which no saddle was found.", "The single point of the saddle has a force of 0.10 eV/Å, where the run that made its structure had 0.03.", "The single point of the path's end, whose energy is the one used, lies 0.07 eV above the run that made its structure, so the two are probably in different electronic states.", "The program warned of the electronic state or energy of the path's end (lower energy magnetic state).", "The program warned of the electronic state or energy of the settled product (changed order, unconfirmed state)."]}}, {"sort": "scission of one of its C–H bonds", "equation": "Hf(NEtMe)₄ → C₁₂H₃₁HfN₄* + H*, by C–H scission", "reacting_bonds": {"where_the_path's_search_began": "at a C bonded to three H and one N, over one Ru atom", "bonds_to_break": ["C137–H143"], "pairs_that_the_search_drew_together": ["H143–Ru76", "C137–Ru76"]}, "outcome": "One saddle was found on the path.", "doubts": ["Some of these results are doubtful; see the notes after them."], "values": [{"quantity": "barrier, from the bound molecule to the highest saddle", "eV": {"r²SCAN+rVV10": 0.16, "optB88-vdW": 0.1, "rev-vdW-DF2": 0.07, "RPBE": 0.11}, "agreement": "The slab's 3 methods with dispersion span 0.09 eV, or 56% of r²SCAN+rVV10's value."}, {"quantity": "energy of the highest saddle, from the reactants apart", "eV": {"r²SCAN+rVV10": -2.88, "optB88-vdW": -2.41, "rev-vdW-DF2": -1.94, "RPBE": 0.94}, "agreement": "The slab's 3 methods with dispersion agree on the sign, and span 0.94 eV, or 33% of r²SCAN+rVV10's value. RPBE, without dispersion, has the opposite sign to r²SCAN+rVV10."}, {"quantity": "reaction energy with all the products on the surface, from the reactants apart", "eV": {"r²SCAN+rVV10": -3.07, "optB88-vdW": -2.67, "rev-vdW-DF2": -2.14, "RPBE": 0.77}, "agreement": "The slab's 3 methods with dispersion agree on the sign, and span 0.93 eV, or 30% of r²SCAN+rVV10's value. RPBE, without dispersion, has the opposite sign to r²SCAN+rVV10."}], "notes": ["In optB88-vdW the atoms' moments differ much from r²SCAN+rVV10's in the surface before the step, the path's start, the saddle and the path's end.", "rev-vdW-DF2's values are less sure, since the program warned of the saddle (changed order).", "In rev-vdW-DF2 the atoms' moments differ much from r²SCAN+rVV10's in the surface before the step, the path's start, the saddle and the path's end.", "In RPBE the atoms' moments differ much from r²SCAN+rVV10's in the surface before the step, the path's start, the saddle and the path's end."], "states": [{"state": "the saddle", "is": "a saddle", "energy_eV": -2.88, "lengths_Å": {"C137–H143": 1.61, "H143–Ru76": 1.69, "C137–Ru76": 3.03}, "imaginary_wavenumber_per_cm": 443, "bonded_neighbours_Å": {"Ru76": "H143 1.69, O122 1.91, O101 1.96, O104 2.01, O95 2.14, Ru65 2.66", "C137": "H145 1.09, H144 1.09, N136 1.31", "H143": "Ru76 1.69"}, "bader_charges_e": {"Ru76": 1.18, "C137": 0.61, "H143": -0.07, "sum over the atoms from the gas": 1.04}, "moments_muB": {"cell": -9.24, "Ru76": -0.6, "C137": -0.01, "H143": 0.0}, "work_function_eV": 4.44, "dipole_e_Å": 0.72, "other_bonds_since_the_reactants": "O81–Hf133, Ru91–N160, O108–Ru121 and O111–Hf133 formed, and O81–Ru121 parted"}, {"state": "the path's end", "is": "a minimum", "energy_eV": -3.07, "lengths_Å": {"C137–H143": 2.63, "H143–Ru76": 1.59, "C137–Ru76": 3.5}, "bonded_neighbours_Å": {"Ru76": "H143 1.59, O122 1.92, O101 1.97, O104 2.00, O95 2.13, Ru65 2.64", "C137": "H145 1.08, H144 1.09, N136 1.27", "H143": "Ru76 1.59"}, "bader_charges_e": {"Ru76": 1.2, "C137": 0.77, "H143": -0.08, "sum over the atoms from the gas": 1.14}, "moments_muB": {"cell": -8.83, "Ru76": -0.53, "C137": 0.0, "H143": 0.0}, "work_function_eV": 4.33, "dipole_e_Å": 0.82, "other_bonds_since_the_reactants": "O81–Hf133, Ru91–N160, O108–Ru121 and O111–Hf133 formed, and O81–Ru121 parted"}], "notes_on_the_results": {"doubts": ["The single point of the saddle has a force of 0.45 eV/Å, where the run that made its structure had 0.01."]}}], "other_sorts_that_were_searched": [{"sort": "scission of its Hf–NEtMe bond", "equation": "Hf(NEtMe)₄ → Hf(NEtMe)₃* + NEtMe*", "outcome": "The potential ranked it behind those above, so DFT didn't follow it."}, {"sort": "a reaction in which the face's O–H bond parts", "equation": "Hf(NEtMe)₄ → HfC₁₂H₃₂N₄(H)*, with what it took from the face in brackets", "outcome": "It fell only from a start that lay far above the reactants."}], "rates": {"about": "Rates are by transition-state theory, from each named method's energies on r²SCAN+rVV10's structures, with a value for each temperature. The spread is the range of the methods' logarithms. rev-vdW-DF2 and optB88-vdW are close kin, so their agreement shows little. Gases are ideal, with their translation, rigid rotation, symmetry number and spin. Calculated vibrations are r²SCAN+rVV10's harmonic ones, of the whole molecule and of the surface's light atoms that it engages. A small imaginary one counts as real, and any under 50 cm⁻¹ is raised to that. Estimated vibrations come from a rule of ours, which turns a gas's rigid motions into soft vibrations and is fitted to calculated ones, so their prefactors are only typical ones. On 919 calculated states, most of them outside that fit, it misses the free energy's thermal part by 12% on average (about 13-fold in a rate at 280 °C), and by far more with bulky ligands, so it's shifted to match a like calculated state where there is one. Every site is taken to cover 0.2 nm², to match the calculated one, to ignore its neighbours and to trap each molecule that strikes it while it's empty. Desorption follows from that by detailed balance. “At once” marks a constant over kT/h, about 10¹³ s⁻¹, where this theory fails and no spread is given. A reaction's rate is how fast an unreacted site is converted for good, if that were its only reaction. A product can fall back until its by-product leaves, or until a further step uses it up, which is assumed to take a second. Only the time that a site spends unreacted is counted, so a rate can exceed that step's. The rate includes the wait for a molecule, so it can't exceed the collisions, and methods that all reach that limit may still differ on the barrier. Tunnelling, other conformers and a weakly bound molecule's free gliding are left out, so the spread isn't the whole error. These are single steps on an ideal face, and not rates of growth.", "celsius": [150, 250, 350, 450], "gas_pressure_Pa": 10, "log10_collisions_with_a_site_per_second": [4.1, 4.1, 4.0, 4.0], "the_whole_molecule": {"vibrations": "calculated", "entropy_of_adsorption_J_per_mol_K_at_250_C_and_1_bar": -276, "desorption": {"log10_prefactor_per_second_at_250_C": 22.2, "arrhenius_activation_energy_eV_at_250_C": {"r²SCAN+rVV10": 2.96, "rev-vdW-DF2": 1.93, "optB88-vdW": 2.43}, "log10_rate_constant_per_second": {"r²SCAN+rVV10": [-13.0, -6.3, -1.7, 1.6], "rev-vdW-DF2": [-0.7, 3.7, 6.6, 8.8], "optB88-vdW": [-6.7, -1.1, 2.6, 5.3], "spread": [12.3, 10.0, 8.3, 7.2]}}, "log10_share_of_sites_taken_if_it_did_not_react": {"r²SCAN+rVV10": [0.0, 0.0, 0.0, 0.0], "rev-vdW-DF2": [0.0, -0.2, -2.6, -4.8], "optB88-vdW": [0.0, 0.0, 0.0, -1.3], "spread": [0.0, 0.2, 2.6, 4.8]}}, "reactions": [{"equation": "O–H* + Hf(NEtMe)₄ → O–Hf(NEtMe)₃* + HNEtMe", "vibrations": "calculated and estimated", "over_its_transition_state_from_the_bound_molecule": {"log10_prefactor_per_second_at_250_C": 12.0, "arrhenius_activation_energy_eV_at_250_C": {"r²SCAN+rVV10": 0.28}, "log10_rate_constant_per_second": {"rev-vdW-DF2": ["at once", "at once", "at once", "at once"], "optB88-vdW": ["at once", "at once", 13.0, 12.9]}}, "log10_reverse_rate_constant_per_second": {"rev-vdW-DF2": [6.5, 7.8, 9.3], "optB88-vdW": [5.7, 7.1, 8.1, 8.8]}, "desorption_of_its_by_product": {"log10_prefactor_per_second_at_250_C": 20.0, "arrhenius_activation_energy_eV_at_250_C": {"r²SCAN+rVV10": 1.61, "rev-vdW-DF2": 1.36, "optB88-vdW": 1.52}, "log10_rate_constant_per_second": {"r²SCAN+rVV10": [0.9, 4.5, 7.0, 8.8], "rev-vdW-DF2": [3.8, 6.9, 9.0, 10.5], "optB88-vdW": [1.9, 5.4, 7.7, 9.4], "spread": [2.9, 2.4, 2.0, 1.7]}}, "log10_chance_that_a_colliding_molecule_reacts_before_it_leaves": {"r²SCAN+rVV10": [0.0, 0.0, 0.0, 0.0], "rev-vdW-DF2": [0.0, 0.0, 0.0, 0.0], "optB88-vdW": [0.0, 0.0, 0.0, 0.0], "spread": [0.0, 0.0, 0.0, 0.0]}, "log10_rate_per_site_per_second_if_it_were_the_only_reaction": {"r²SCAN+rVV10": [3.1, 4.1, 4.0, 4.0], "rev-vdW-DF2": [4.1, 4.1, 4.0, 4.0], "optB88-vdW": [4.1, 4.1, 4.0, 4.0], "spread": [1.0, 0.0, 0.0, 0.0]}}, {"equation": "Hf(NEtMe)₄ → C₁₂H₃₁HfN₄* + H*, by C–H scission", "note": "By r²SCAN+rVV10 at 150 °C its product mostly falls back, so its rate rests on the assumed further step, and would be higher if that is quicker.", "vibrations": "calculated", "over_its_transition_state_from_the_bound_molecule": {"log10_prefactor_per_second_at_250_C": 12.7, "log10_rate_constant_per_second": {"r²SCAN+rVV10": [11.2, 11.5, 11.7, 11.9], "rev-vdW-DF2": [12.3, 12.4, 12.4, 12.5], "optB88-vdW": [11.9, 12.1, 12.2, 12.2], "spread": [1.1, 0.9, 0.7, 0.6]}}, "log10_rate_per_site_per_second_if_it_were_the_only_reaction": {"r²SCAN+rVV10": [0.2, 0.2, 0.1, 0.1], "rev-vdW-DF2": [1.5, 1.0, -1.7, -4.0], "optB88-vdW": [1.8, 1.4, 1.1]}}]}, "notes_on_the_results": {"doubts": ["This is one patch of 1.6 nm², whose sites differ from each other and from other patches', and it has many forms of much the same energy. Its thickness and oxygen content were set, and not calculated. In r²SCAN+rVV10 some of its Ru have weak moments, which weren't checked against a measurement.", "The face has rearranged under the bound molecule, in that 1 of its Ru–O bonds parted. The binding includes that, and no barrier to it was searched for.", "In r²SCAN+rVV10 the sizes of the face's moments grow by 5 μB in all under the bound molecule, and the binding includes that change.", "The search for poses also met a reacted state (Hf(NEtMe)₄ → HfC₁₂H₃₂N₄(H)*, with what it took from the face in brackets) at about -3.7 eV in r²SCAN+rVV10, below the bound molecule and every product on the surface that is given. No path to it is given, so the molecule may be held more firmly than these values and rates suggest."]}, "run_times": ["placing of the adsorbate's starts, by geometry alone: 15 s on 4 vCPUs (Intel Xeon).", "relaxations with a learned potential, and not DFT, 2 runs (181 atoms): 3 to 87 s each on one shared H100.", "anneals by molecular dynamics, and relaxations with a learned potential, and not DFT, 3 runs (168 to 181 atoms): 26 to 62 s each on one shared H100.", "search for poses with the learned potential PET-MAD-S 1.6.0 and D3 (181 atoms): 2,608 s on 16 vCPUs (Intel Xeon).", "search for poses with the learned potential PET-OMat-S 1.0.0 and D3 (181 atoms): 1,687 s on 16 vCPUs (Intel Xeon).", "a run of the DFT code that needed more memory, 131 runs (132 to 181 atoms): 941 to 13,424 s each on 16 vCPUs (AMD EPYC, Intel Xeon).", "r²SCAN+rVV10 relaxation, with the learned potential PET-MAD choosing the steps, 10 runs (132 to 181 atoms): 566 to 7,293 s each on 32 vCPUs (AMD EPYC, Intel Xeon).", "r²SCAN+rVV10 single point, with a search for lower electronic states, 21 runs (132 to 181 atoms): 1,209 to 5,237 s each on 16 vCPUs (AMD EPYC, Intel Xeon).", "r²SCAN+rVV10 relaxation of a molecule in the DFT code, with the learned potential PET-MAD choosing the steps (49 atoms): 53 s on 16 vCPUs (AMD EPYC).", "r²SCAN+rVV10 single point of a molecule in the DFT code, with a search for lower electronic states (49 atoms): 85 s on 16 vCPUs (AMD EPYC).", "r²SCAN+rVV10 relaxation, with the learned potential PET-MAD choosing the steps, 7 runs (132 to 181 atoms): 94 to 217 s each on one H100.", "search for the step's paths with the learned potential PET-MAD and D3(BJ), 3 runs (181 atoms): 4,616 to 8,264 s each on 32 vCPUs (AMD EPYC).", "r²SCAN+rVV10 search for saddles and their ends in the DFT code, with the learned potential PET-MAD choosing the steps, 7 runs (181 atoms): 2,866 to 39,505 s each on 32 vCPUs (AMD EPYC, Intel Xeon).", "r²SCAN+rVV10 relaxation of a molecule in the DFT code, with the learned potential PET-MAD choosing the steps, 2 runs (13 atoms): 45 to 56 s each on 8 vCPUs (Intel Xeon).", "r²SCAN+rVV10 single point of a molecule in the DFT code, with a search for lower electronic states, 2 runs (13 atoms): 48 to 78 s each on 8 vCPUs (Intel Xeon).", "r²SCAN+rVV10 single point, with a search for lower electronic states (168 atoms): 13,350 s on 32 vCPUs (Intel Xeon).", "rev-vdW-DF2 single point, with a search for lower electronic states, 2 runs (132 to 168 atoms): 700 to 908 s each on 16 vCPUs (AMD EPYC, Intel Xeon).", "optB88-vdW single point, with a search for lower electronic states, 2 runs (132 to 168 atoms): 806 to 1,033 s each on 16 vCPUs (AMD EPYC, Intel Xeon).", "RPBE single point, with a search for lower electronic states, 2 runs (132 to 168 atoms): 737 to 1,178 s each on 16 vCPUs (AMD EPYC, Intel Xeon).", "rev-vdW-DF2 single point of a molecule in the DFT code, with a search for lower electronic states (49 atoms): 31 s on 16 vCPUs (AMD EPYC).", "optB88-vdW single point of a molecule in the DFT code, with a search for lower electronic states (49 atoms): 30 s on 16 vCPUs (AMD EPYC).", "RPBE single point of a molecule in the DFT code, with a search for lower electronic states (49 atoms): 24 s on 16 vCPUs (AMD EPYC).", "rev-vdW-DF2 single point of a molecule in the DFT code, with a search for lower electronic states (13 atoms): 22 s on 8 vCPUs (AMD EPYC).", "optB88-vdW single point of a molecule in the DFT code, with a search for lower electronic states (13 atoms): 21 s on 8 vCPUs (AMD EPYC).", "RPBE single point of a molecule in the DFT code, with a search for lower electronic states (13 atoms): 12 s on 8 vCPUs (AMD EPYC).", "rev-vdW-DF2 single points on 4 structures in the DFT code, with a search for lower electronic states (181 atoms): 5,226 s on 16 vCPUs (AMD EPYC).", "optB88-vdW single points on 4 structures in the DFT code, with a search for lower electronic states (181 atoms): 12,570 s on 16 vCPUs (Intel Xeon).", "RPBE single points on 4 structures in the DFT code, with a search for lower electronic states (181 atoms): 6,106 s on 16 vCPUs (Intel Xeon).", "rev-vdW-DF2 single points on 3 structures in the DFT code, with a search for lower electronic states (181 atoms): 3,694 s on 16 vCPUs (AMD EPYC).", "optB88-vdW single points on 3 structures in the DFT code, with a search for lower electronic states (181 atoms): 3,368 s on 16 vCPUs (AMD EPYC).", "RPBE single points on 3 structures in the DFT code, with a search for lower electronic states (181 atoms): 2,677 s on 16 vCPUs (AMD EPYC).", "r²SCAN+rVV10 force constants by finite differences in the DFT code, 114 runs (132 to 181 atoms): 1,145 to 7,263 s each on 32 vCPUs (AMD EPYC, Intel Xeon).", "r²SCAN+rVV10 force constants by finite differences in the DFT code, 2 runs (49 atoms): 1,281 to 1,302 s each on 16 vCPUs (AMD EPYC).", "r²SCAN+rVV10 force constants by finite differences in the DFT code (13 atoms): 317 s on 8 vCPUs (AMD EPYC)."]}